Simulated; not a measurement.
{"formula": "CaSb3", "space_group": "C2/m", "property": "relaxed structure and formation energy", "method": {"name": "r²SCAN+rVV10", "program": "dft"}, "notes": ["A learned potential took the relaxation's first steps, and DFT finished it. No distortion of lower symmetry was looked for, except any that an order of spins or orbitals brings, so the crystal may be unstable against one.", "The values with spin–orbit coupling rest on a further run, with no atom moved. All the others leave it out.", "The hull is built from a list of measured and predicted phases of these elements, in the same method. Most of those were relaxed by a learned potential and then loosely by DFT, which in a few left the potential's cell as it was.", "The states at the Fermi level are averaged over about 0.1 eV.", "A label such as Sb1 counts that element's sites, in the structure's order.", "The formation energy is relative to fcc Ca and rhombohedral Sb."], "values": {"formation_energy_eV_per_atom": -0.518, "energy_above_hull_meV_per_atom": 31, "cohesive_energy_eV_per_atom": 3.17, "band_gap_eV": 0.0, "states_at_fermi_level_per_eV_per_atom": 0.18, "unenhanced_sommerfeld_coefficient_mJ_per_K2_per_mol_of_atoms": 0.43, "density_g_per_cm3": 5.64, "volume_Å3_per_atom": 29.85, "magnetic_order": "none", "formation_energy_with_spin_orbit_eV_per_atom": -0.518, "band_gap_with_spin_orbit_eV": 0.0, "states_at_fermi_level_with_spin_orbit_per_eV_per_atom": 0.18, "dimensions_of_bonding": 3, "is_polar": false, "nearest_neighbours_Å": {"Sb–Sb": 2.85, "Ca–Sb": 3.26}, "neighbours": {"Ca": "10 Sb at 3.26 to 3.80 Å and 1 Ca at 4.06 Å [2 more Sb at 4.35 Å]", "Sb1": "3 Sb at 2.85 Å and 1 Ca at 3.29 Å [1 more Ca at 3.80 Å]", "Sb2": "2 Sb at 2.85 and 2.88 Å (96° apart) and 4 Ca at 3.26 to 3.75 Å [2 more Sb at 3.57 to 3.64 Å]"}, "lowest_mixture_of_other_formulas": [{"formula": "CaSb2", "space_group": "P2_1/m", "share_of_atoms": 0.75, "formation_energy_eV_per_atom": -0.732}, {"formula": "Sb", "share_of_atoms": 0.25}], "energy_above_that_mixture_meV_per_atom": 31}, "structure": {"cell": {"a": 9.773, "b": 8.363, "c": 6.271, "beta": 111.25}, "sites": [["Ca", "4i", 0.1613, 0, 0.3149], ["Sb", "4i", 0.4705, 0, 0.7605], ["Sb", "8j", 0.1381, 0.2178, 0.7802]], "relaxed_in": "r²SCAN+rVV10", "before_relaxation": {"source": "a guess, made by putting other elements into another crystal's structure, and relaxing or resizing it with learned potentials", "space_group": "C2/m", "cell": {"a": 9.795, "b": 8.423, "c": 6.332, "beta": 111.26}, "sites": [["Ca", "4i", 0.159, 0, 0.3073], ["Sb", "4i", 0.4707, 0, 0.7626], ["Sb", "8j", 0.1385, 0.2209, 0.7781]]}}, "notes_on_the_results": {"notes": ["Another structure of this formula, one built by analogy with a form of CaAs₃, in space group P-1, lies 16 meV per atom below the crystal. That structure has a formation energy of −0.534 eV per atom and 29.8 Å³ per atom, and is listed with 8 atoms in its primitive cell. On its own mesh of k-points, that structure's gap is zero in r²SCAN+rVV10.", "The relaxed crystal is itself among the listed phases, one built by analogy with a form of BaSb₃.", "No moments survive from a start with parallel spins.", "Its electrons could fill whole bands, but these overlap the next by at least 1.09 eV."], "on_the_method": {"known_error": "On compounds with a large volume per atom in our tests, it missed measured formation enthalpies by 0.06 eV per atom and volumes by 1.7% on average. Its competing phases and elements may have used any of our builds. Put on one zero, their energies agreed within 0.13 meV per atom in nine of ten, but about one magnetic run in fifty ended in another state."}}, "run_times": {"relaxation_and_ground_state": ["The learned potential PET-MAD, first guess at the structure, which DFT may not use (8 atoms): 8 s on 4 vCPUs (AMD EPYC).", "r²SCAN+rVV10 single point, 2 runs (8 atoms): 9 s (147 k-points, light settings) and 14 s (45 k-points, spin-polarised) on 4 vCPUs (AMD EPYC).", "r²SCAN+rVV10 single point, 2 runs (8 atoms): 9 s (147 k-points, spin-polarised, light settings) and 10 s (384 k-points) on 16 vCPUs (AMD EPYC).", "r²SCAN+rVV10 relaxation, 2 runs (8 atoms): 15 s (144 k-points, 8 steps) and 22 s (384 k-points, 6 steps) on 16 vCPUs (AMD EPYC).", "r²SCAN+rVV10 single point with band energies (8 atoms, 196 k-points, bands at 266 k-points): 16 s on 16 vCPUs (AMD EPYC).", "r²SCAN+rVV10 single point with density of states (8 atoms, 80 k-points, 640-point k-mesh for the density of states): 10 s on 16 vCPUs (AMD EPYC).", "r²SCAN+rVV10+SOC single point with density of states (8 atoms, 80 k-points, 640-point k-mesh for the density of states): 33 s on 16 vCPUs (AMD EPYC).", "Together these used 33 vCPU-minutes."]}}